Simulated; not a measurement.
{"formula": "SrPaBr6", "space_group": "C2/c", "property": "Bader charges", "method": {"name": "r²SCAN+rVV10, with Bader's analysis of the density", "program": "our DFT code", "known_error": "In our tests on over 100 crystals, our DFT code's and VASP's mean charges of an element differed by 0.01 e in the median, and by about 0.3 e at most, in perchlorates, where our DFT code's match a calculation with all the electrons."}, "notes": ["A Bader charge is not an oxidation state: in a salt it's usually smaller, and in an alloy it also counts how the atoms share the space.", "Our own script averages the atoms' charges, and gives any maximum of the density on a bond between two like atoms of a non-metal or metalloid to those atoms.", "The values leave out spin–orbit coupling.", "The remaining notes are on the crystal's structure and ground state.", "Few compounds of Pa have been made, so a missing competing phase is likelier than usual.", "A partly filled 5f shell has several states in r²SCAN, and a calculation can end in one that is up to 0.1 eV per atom above the lowest, with another gap and another ranking of the magnetic orders.", "r²SCAN puts the filled 5f levels of protactinium too high and the empty ones too low, so the real gap may be much wider than r²SCAN's, as it was by 1.5 to 2 eV in our tests of three dioxides.", "With spin–orbit coupling a gap in r²SCAN+rVV10 is usually too narrow, so it needn't be nearer the real one than the gap without.", "r²SCAN+rVV10 can choose the wrong magnetic order, or give one to a crystal that really has none."], "caution": "The crystal's structure or ground state is in some doubt; see the notes after the results.", "structure": {"cell": {"a": 7.559, "b": 12.886, "c": 12.813, "beta": 101.65}, "sites": [["Sr", "4e", 0, 0.082, 0.25], ["Pa", "4e", 0, 0.417, 0.25], ["Br", "8f", 0.1068, 0.262, 0.1217], ["Br", "8f", 0.1138, 0.4265, 0.6265], ["Br", "8f", 0.1503, 0.0824, 0.6212]], "relaxed_in": "r²SCAN+rVV10", "starting_structure": "a guess, made by putting other elements into another crystal's structure, and relaxing or resizing it with learned potentials"}, "values": {"mean_charges_e": {"Sr": 1.59, "Pa": 2.32, "Br": -0.65}, "mean_basin_volumes_Å3": {"Sr": 19.6, "Pa": 20.7, "Br": 42.5}}, "ground_state": {"method": "r²SCAN+rVV10", "program": "our DFT code", "energy_above_hull_meV_per_atom": 29, "magnetic_order": "ferromagnetic", "kind_of_order_is_decided_in_this_method": false}, "notes_on_the_results": {"notes": ["The basins leave out 3% of the cell, where the density is under 0.001 electrons per bohr³.", "The remaining notes are on the crystal's structure and ground state.", "The ground state's moments on protactinium are the spins alone, without the orbital moments that spin–orbit coupling brings. The real moments on protactinium, and their order, may be quite different, or they may vanish.", "The magnetic order is undecided, since the lowest states are too close to rank with confidence."]}, "run_times": {"this_property": ["Our DFT code, r²SCAN+rVV10 single point with Bader charges (16 atoms, 63 k-points, spin-polarised): 66 s on 16 vCPUs (Intel Xeon)."]}}